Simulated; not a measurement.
{"formula": "CrTeSe4", "space_group": "P2/m", "property": "lattice thermal conductivity", "of": {"temperature_K": 600}, "method": {"name": "the phonons' Boltzmann equation with three-phonon, four-phonon and isotope scattering but none by electrons or spins, and wave-like tunnelling between branches, on forces from r²SCAN+rVV10", "program": "The DFT code, phono3py 4.13 and FourPhonon 1.3, with our own scripts for the force constants", "known_error": "In our test on six metals, against the lattice's part in published calculations that have the electrons' scattering, three came within 15% and three were about 2 to 4 times too high, and four carbides and nitrides that we checked for their high values were 4 to 9 times too high."}, "notes": ["The crystal is taken as perfectly ordered, and any mixing of its elements on one kind of site, as in a solid solution, would usually lower the conductivity, and greatly if their masses differ widely.", "The conductivity is a mean over directions, for the perfect lattice as it is at 0 K, whether or not that survives to this temperature.", "The force constants were fitted to the forces in 244 randomly displaced supercells, without the long-range forces of Born charges, which need a gap.", "Across weak bonds the value is the least sure: in three layered crystals, other random supercells moved it by 11 to 24%, and the ratio of the best direction to the worst by up to 37%.", "The forces are those of the ferromagnetic state that was calculated, at 0 K. Heat that the spins carry is left out, and so is their scattering of phonons. That scattering would lower the lattice's part, above all where the spins are disordered.", "The strongest bonds set the cubic forces' share, which says little of a loosely held atom.", "The carriers' medians are weighted by the heat that each mode carries, and that of the free path needn't be the product of the other two. These medians follow whichever modes still carry the heat, so more scattering can raise them.", "The carriers' speed along a direction is only its part that way, and the figures that name no direction are of the mean.", "Branches are counted from the lowest at each wavevector.", "The phonons' mesh has 2,057 wavevectors, and a listed mode's share of the heat is that of all its equivalent wavevectors together. The modes nearest Γ also stand for the longer waves that the mesh misses, so their shares, and those of the lowest frequencies, depend on the mesh.", "Tunnelling between branches is in the conductivity, and is left out of the shares of the heat and of the medians.", "An element's sites are numbered in the order in which the structure lists them.", "The heat capacity and the diffusivity too are the vibrations' alone.", "The supercells' electrons are smeared by 0.2 eV, which weakens any anomaly that comes from the Fermi surface.", "Wavevectors q are in the reciprocal axes of the conventional cell.", "The values leave out spin–orbit coupling.", "The remaining notes are on the crystal's structure and ground state.", "Without a U, r²SCAN+rVV10 can turn an insulating sulfide or selenide with moments into a metal, as r²SCAN did GaV₄S₈ in our tests, though most such metals had no gap in HSE06 either.", "r²SCAN+rVV10 can give a metal moments that are too large, or that the real one lacks, and can choose the wrong order."], "caution": "Some of these results are doubtful; see the notes after them.", "values": {"conductivity_W_per_m_K": 4.0, "conductivity_by_axis_W_per_m_K": {"a": 0.76, "b": 6.3, "c": 4.9}, "isotopically_pure_conductivity_W_per_m_K": 4.0, "conductivity_in_100_nm_grains_W_per_m_K": 2.9, "conductivity_by_axis_within_one_100_nm_grain_W_per_m_K": {"a": 0.5, "b": 4.8, "c": 3.5}, "frequency_below_which_heat_is_carried_in_100_nm_grains_cm-1": {"50%": 57, "90%": 116}, "percent_of_heat_by_the_lowest_three_branches_in_100_nm_grains": 70, "lattice_thermal_diffusivity_mm2_per_s": 2.3, "isochoric_heat_capacity_MJ_per_m3_K": 1.71, "heat_carriers": {"median_free_path_nm": 23, "median_speed_km_per_s": 2.2, "median_lifetime_ps": 9.9, "percent_of_heat_capacity_that_carries_half_the_heat": 2.3}, "heat_carriers_along_the_best_direction": {"median_speed_km_per_s": 1.9, "median_lifetime_ps": 8.8, "percent_of_heat_capacity_that_carries_half_the_heat": 2.0}, "heat_carriers_along_the_worst_direction": {"median_speed_km_per_s": 0.98, "median_lifetime_ps": 22, "percent_of_heat_capacity_that_carries_half_the_heat": 0.27}, "frequency_below_which_heat_is_carried_cm-1": {"50%": 49, "90%": 103}, "percent_of_heat_by_frequency_cm-1": {"0 to 20": 12, "20 to 40": 27, "40 to 60": 24, "60 to 80": 16, "80 to 100": 11, "100 to 120": 4, "120 to 140": 2, "over 140": 5}, "percent_of_heat_by_branch": {"1": 15, "2": 28, "3": 33, "4": 9, "5": 7, "6": 2, "7 to 18": 6}, "modes_that_carry_the_most_heat": [{"branch": 3, "at": "q = (0, 1/17, 0)", "equivalent_wavevectors": 2, "frequency_cm-1": 22, "speed_km_per_s": 4.2, "lifetime_ps": 74, "percent_of_heat": 1.9}, {"branch": 3, "at": "q = (1/11, 1/17, 0)", "equivalent_wavevectors": 4, "frequency_cm-1": 24, "speed_km_per_s": 3.9, "lifetime_ps": 44, "percent_of_heat": 1.7}, {"branch": 3, "at": "q = (0, 1/17, 1/11)", "equivalent_wavevectors": 4, "frequency_cm-1": 31, "speed_km_per_s": 4.3, "lifetime_ps": 28, "percent_of_heat": 1.2}, {"branch": 3, "at": "q = (0, 0, 1/11)", "equivalent_wavevectors": 2, "frequency_cm-1": 21, "speed_km_per_s": 4.5, "lifetime_ps": 47, "percent_of_heat": 1.2}, {"branch": 3, "at": "q = (1/11, 0, −1/11)", "equivalent_wavevectors": 2, "frequency_cm-1": 23, "speed_km_per_s": 3.9, "lifetime_ps": 63, "percent_of_heat": 1.2}, {"branch": 2, "at": "q = (1/11, 1/17, −1/11)", "equivalent_wavevectors": 4, "frequency_cm-1": 18, "speed_km_per_s": 2.5, "lifetime_ps": 74, "percent_of_heat": 1.0}, {"branch": 2, "at": "q = (1/11, 1/17, 0)", "equivalent_wavevectors": 4, "frequency_cm-1": 16, "speed_km_per_s": 2.8, "lifetime_ps": 52, "percent_of_heat": 1.0}, {"branch": 2, "at": "q = (1/11, 0, 1/11)", "equivalent_wavevectors": 2, "frequency_cm-1": 13, "speed_km_per_s": 2.4, "lifetime_ps": 130, "percent_of_heat": 0.9}], "heat_capacity_weighted_anharmonic_linewidth_percent_of_frequency": 2.2, "cubic_forces_at_classical_thermal_displacements_percent_of_harmonic": 23, "four_phonon_percent_of_heat_carrying_phonons_scattering": 9, "tunnelling_percent_of_conductivity": 2}, "structure": {"cell": {"a": 5.856, "b": 3.732, "c": 6.569, "beta": 91.85}, "sites": [["Cr", "1a", 0, 0, 0], ["Te", "1f", 0, 0.5, 0.5], ["Se", "2m", 0.2635, 0, 0.3108], ["Se", "2n", 0.2446, 0.5, 0.8597]], "relaxed_in": "r²SCAN+rVV10", "starting_structure": "a calculated one from the Alexandria database"}, "ground_state": {"method": "r²SCAN+rVV10", "program": "dft", "energy_above_hull_meV_per_atom": 13, "magnetic_order": "ferromagnetic", "kind_of_order_is_decided_in_this_method": false}, "notes_on_the_results": {"notes": ["Its phonons live so long that scattering by electrons, which is left out, may well dominate. So the conductivity may be several times too high, and fall too fast with temperature.", "In r²SCAN+rVV10 the crystal has no gap, or one of under 0.1 eV. Heat that electrons carry, which is most of a good metal's, is left out, and so is their scattering of phonons. In our test, InAs, InSb and black phosphorus, whose calculated gaps are under 0.1 eV, came within 13% of their measured conductivities. Cu, TiC and θ-TaN came within 15% of the lattice's part in published calculations that have that scattering, but W was 4 times as high. Al was about 2 to 3.5 times as high as published even without it. TiN, HfN, TaC and NbC, which were checked for their high values, were 4 to 9 times as high as published lattice parts.", "The conductivity would be 12% higher without four-phonon scattering, and 5% lower in the relaxation-time approximation.", "Our own correction for the longest sound waves, which phono3py's mesh samples poorly, gives 7% of the conductivity.", "The grains' walls are taken to scatter every phonon. The conductivity in grains includes 0.09 W/(m K) of tunnelling, which was calculated again with the walls' scattering added to the modes' widths. The values by axis within one grain include tunnelling.", "By the fitted force constants, the lowest optical mode at Γ is 82 cm⁻¹, with 63% of its kinetic energy on Se (38% on Se2 and 25% on Se1), 24% on Te and 13% on Cr; and the lowest mode of the waves that double the cell, at q = (1/2, 0, 0), is 22 cm⁻¹, moving the atoms mostly along b, with 56% of its kinetic energy on Se (29% on Se1 and 27% on Se2) and 35% on Te. Under 40 cm⁻¹ the fit can be off by tens of cm⁻¹, and can hide a weak instability. A mode can be low because its atoms are heavy, so these shares needn't show which atom is held most loosely.", "A separate calculation of its harmonic spectrum, by frozen waves, found no imaginary mode at its own wavevectors.", "The remaining notes are on the crystal's structure and ground state.", "The magnetic order is undecided, since the lowest states are too close to rank with confidence."]}, "run_times": {"this_property": ["Drawing of randomly displaced supercells: 2 s on 4 vCPUs (AMD EPYC).", "r²SCAN+rVV10 single point, 248 runs (spin-polarised): from 21 s (18 atoms, 42 k-points) to 84 s (30 atoms, 4×4×4 k-mesh) on 16 vCPUs (AMD EPYC), summing to 2.6 h.", "phono3py and FourPhonon, phonon Boltzmann transport with three-phonon scattering and randomly sampled four-phonon processes, after a fit of force constants to given forces (6 atoms, 2,057 three-phonon q-points): 4.7 min on 16 vCPUs (AMD EPYC).", "Together these used 43 vCPU-hours."]}}